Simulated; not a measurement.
{"fragment": "CH3F", "formula": "CH3F", "face": "IrAl(110)", "about": "Part of a network of reactions for the thermal atomic layer deposition of IrAl on itself. The slab was cut from the crystal at rev-vdW-DF2's lattice (a = 3.006 Å), and is 6.5 Å thick, with its lowest 50% of atoms held and Al and Ir outermost. In rev-vdW-DF2 it had the lowest surface energy, by only 1 to 3%, of 8 endings of 5 low-index faces that aren't polar, each in its smallest cell, at chemical potentials midway between those of the film's equilibria with its two neighbouring solids. In rev-vdW-DF2's tests of this slab with Cl, CO and an adatom, a finer k-mesh than the energies' moved an energy of adsorption by up to 0.04 eV (2.2%), a wider cell (where the site was the same) by 0.02 eV (1.0%), and more held layers by 0.08 eV (4.1%), where the percentages are of those energies' mean size.", "method": "Plane-wave PAW DFT. rev-vdW-DF2 made the structures and vibrations, from starts that learned potentials proposed, and r²SCAN+rVV10, optB88-vdW and RPBE are single points on those structures. optB88-vdW is close kin to rev-vdW-DF2, so their agreement shows little, and RPBE has no dispersion, so it binds large fragments too weakly. A star marks what is adsorbed. Each fragment is alone in its cell on a clean face, where a film that grows is crowded and rough. Energies are electronic, with no zero-point energy unless they say so. The slab is Al32Ir32, with its lowest 32 atoms held, in a cell of 1.02 nm² by 25 Å, with a dipole correction. Its k-mesh is 2×2 shifted for structures and 3×3 for energies, which are extrapolated from a Gaussian smearing of 0.2 eV. Each energy had a search for lower electronic states. rev-vdW-DF2's also tested for a magnet, and the other methods have spin only where it found one. Free molecules and solids were relaxed in rev-vdW-DF2 too, in cells and meshes of their own, and each method has one cutoff for them and the slab. Atoms count as bonded within 1.22 times the sum of their covalent radii plus 0.1 Å, and hollows of different stacking aren't told apart. Wavenumbers are with the slab held still, so by the reduced mass the stretch of a bond to one of its atoms is too low, by up to about half where that atom is much the lighter.", "search": "The learned potential PET-MAD relaxed 40 starts, which were made by docking it at random sites. It then tried 16 changes to the lowest. Another learned potential relaxed 96 more starts. DFT relaxed 5 of the proposed structures.", "known_errors": ["Against 9 binding energies of H, O and small molecules on Ru, Rh and Ir, derived from measurements, the mean absolute error was 0.33 eV (29% of the mean size) in rev-vdW-DF2, 0.49 (43%) in r²SCAN+rVV10, 0.33 (29%) in optB88-vdW and 0.29 (25%) in RPBE. In rev-vdW-DF2, all of them were too strong. RPBE's error is mostly that of NH₃ and two alkanes, which it binds too weakly or not at all. In rev-vdW-DF2, 7 differences between them of over 0.2 eV (0.61 on average) were 25% off, and 100% had the right sign. So rev-vdW-DF2 missed our pass mark (0.2 eV and 25%, with differences under 50% off and 85% right in sign). Trends between faces are barely tested. No measured case had a halogen, a precursor or a large ligand, or was on Mo or a compound.", "A random 75 early fragments were searched again, about three times as hard and from another seed. In rev-vdW-DF2 that found a state over 0.1 eV lower (3% of a mean formation energy) in 6 of them, by at most 0.8 eV. The larger ones among them had had about 50 to 65 starts on PET-MAD, where later ones have 112."], "adsorption_energy_eV": {"reaction": "CH3F(g) → CH3F*", "rev-vdW-DF2": -0.3, "r²SCAN+rVV10": -0.37, "optB88-vdW": -0.35, "RPBE": 0.1, "range": "0.47 eV, 168% of their mean size (0.07 eV without RPBE)", "signs": "differ, but only by RPBE's"}, "formation_energy_eV": {"reaction": "CH4(g) + HF(g) → CH3F* + H2(g)", "rev-vdW-DF2": 0.81, "r²SCAN+rVV10": 0.83, "optB88-vdW": 0.72, "RPBE": 1.3, "range": "0.58 eV, 63% of their mean size (0.11 eV without RPBE)", "signs": "agree"}, "desorption": {"about": "Whole, by detailed balance with an ideal gas, assuming that every collision sticks with no barrier, on 15 sites a nm². It may react sooner. The adsorbate's atoms vibrate harmonically on a rigid slab, with imaginary modes and those under 50 cm⁻¹ raised to that, which understates the entropy of what is loosely bound.", "°C": [200, 300, 400], "rev-vdW-DF2_zero_point_change_on_adsorbing_eV": 0.03, "free_energy_of_adsorption_at_10_Pa_eV": {"rev-vdW-DF2": [0.76, 0.97, 1.17], "r²SCAN+rVV10": [0.69, 0.9, 1.1], "optB88-vdW": [0.71, 0.91, 1.11]}, "log10_rate_constant_per_s": {"rev-vdW-DF2": [12.2, 12.6, 12.8], "r²SCAN+rVV10": [11.5, 12.0, 12.3], "optB88-vdW": [11.7, 12.1, 12.4], "range": [0.7, 0.6, 0.5]}, "unbound_at_this_structure_or_too_weakly_bound_for_a_rate_in": ["RPBE"]}, "in_rev-vdW-DF2": {"bonded": "F to 1 Al", "bonds_to_the_slab_Å": {"F5–Al(s)": [2.2]}, "own_bonds_Å": {"C1–H2": 1.09, "C1–H3": 1.1, "C1–H4": 1.1, "C1–F5": 1.44}, "bader_charge_e": -0.09, "bader_charges_e": {"C1": 0.46, "H2": 0.05, "H3": 0.06, "H4": 0.06, "F5": -0.71}, "work_function_eV": {"clean": 5.22, "with_it": 4.47}, "largest_move_of_a_slab_atom_Å": 0.16, "wavenumbers_cm-1": "45 74 84 102 110 182 883 1137 1138 1403 1416 1433 2962 3061 3082", "structure_Å": "C1 0.00 0.00 3.19; H2 0.30 -0.21 4.22; H3 -0.99 -0.41 2.94; H4 0.05 1.07 2.94; F5 0.96 -0.68 2.36; Al(s) 0.92 -0.65 0.16"}, "run_times": ["a search for a fragment's poses with the learned potential PET-MAD (69 atoms): 92 s on 16 vCPUs (AMD EPYC).", "relaxations with a learned potential, and not DFT (69 atoms): 14 s on one shared H100.", "rev-vdW-DF2 relaxation of a slab, 6 runs (64 to 69 atoms): 18 to 313 s each on 16 vCPUs (AMD EPYC, Intel Xeon).", "rev-vdW-DF2 single point on a slab, with a search for lower electronic states, 3 runs (64 to 69 atoms): 13 to 162 s each on 16 vCPUs (AMD EPYC).", "r²SCAN+rVV10 single point on a slab, with a search for lower electronic states, 2 runs (64 to 69 atoms): 79 to 140 s each on 16 vCPUs (AMD EPYC).", "optB88-vdW single point on a slab, with a search for lower electronic states, 2 runs (64 to 69 atoms): 30 to 32 s each on 16 vCPUs (AMD EPYC).", "RPBE single point on a slab, with a search for lower electronic states, 2 runs (64 to 69 atoms): 19 to 24 s each on 16 vCPUs (AMD EPYC).", "rev-vdW-DF2 force constants of an adsorbate by finite differences in the DFT code (69 atoms): 340 s on 16 vCPUs (AMD EPYC)."]}